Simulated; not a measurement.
{"formula": "Sr4CoSbO8", "space_group": "Cmmm", "property": "orbital make-up of the electronic states", "method": {"name": "r²SCAN+U (U = 2.3 eV on Co), with Löwdin's projections of the states", "program": "our DFT code", "known_error": "In our tests on eleven compounds of Cr to Ni, VASP's U, which acts on other orbitals than our DFT code's, gave the d states 1 to 9 points more of the valence edge, in one made the lowest empty state another band's, and moved the d states' centre up by up to 0.4 eV and the anion's p down by up to 0.6 in the five where those were compared, while another choice of orbitals often changes a share by 10 to 60% of itself."}, "notes": ["Our DFT code projects the states on free atoms' orbitals, made orthogonal by Löwdin's method, and our own script averages over energy, so counts and shares are approximate.", "A shell's centre is the mean energy of the middle 80% of its filled states, over all its element's atoms, and its marks are the means around their 10% and 90% points. Its count includes its share of the bonds, so a formally empty shell has one too.", "What a shell has below the lowest energy that is counted, as in the 2s bands of N, O and F, is left out, so its count can be short.", "Energies are from the valence-band top, and states are counted down to −12 eV, or −17 for Sb 5s. A shell may have gaps between its marks, so its centre is a mean and needn't be a level. Weight in a distant band can pull a mark far out, and the centre too.", "The U lowers the filled states of the shell that it acts on and raises the empty ones, so these figures depend on its size.", "The shares of the highest filled and the lowest empty state are means over any states that are degenerate with them. Those within 0.3 eV can differ, since a flatter band nearby can outweigh that state.", "The rest of the states lies in shells that aren't named, such as most elements' outer s, or in no orbital, as between the atoms. Most metals' empty p shells aren't projected on, so their neighbours' counts and shares take in part of that weight.", "The empty d shell of Sr is projected on for the shares, and not for the counts.", "The d shell of Sr is wide enough to take in part of the neighbours' states, so its weight in the filled states can be too high.", "These states are calculated without spin–orbit coupling, which would split Sb 5p.", "The remaining notes are on the crystal's structure and ground state.", "In our tests on oxides, the gap in r²SCAN with a U missed measured ones by 0.5 eV on average, and was about as often too wide as too narrow.", "r²SCAN+U can choose the wrong magnetic order, or give one to a crystal that really has none."], "caution": "The crystal's structure or ground state is in some doubt; see the notes after the results.", "values": {"filled_shells": {"Co 3d": {"electrons_per_atom": 6.8, "centre_eV": -4.66, "lower_mark_eV": -6.5, "upper_mark_eV": -1.2}, "Sb 5s": {"electrons_per_atom": 0.6, "centre_eV": -8.25, "lower_mark_eV": -9.2, "upper_mark_eV": -6.0}, "Sb 5p": {"electrons_per_atom": 1.0, "centre_eV": -4.83, "lower_mark_eV": -6.2, "upper_mark_eV": -2.9}, "O 2p": {"electrons_per_atom": 5.2, "centre_eV": -2.13, "lower_mark_eV": -4.9, "upper_mark_eV": -0.7}}, "shares_within_0.3_eV_of_the_valence_band_top_percent": {"O 2p": 73, "Co 3d": 17, "Sr 4d": 3, "Sb 5p": 1, "Sb 5s": 1, "the rest": 6}, "shares_within_0.3_eV_of_the_conduction_band_bottom_percent": {"Co 3d": 82, "O 2p": 14, "Sr 4d": 3, "the rest": 1}, "shares_of_the_highest_filled_state_percent": {"O 2p": 76, "Co 3d": 16, "Sr 4d": 2, "Sb 5s": 1, "the rest": 5}, "shares_of_the_lowest_empty_state_percent": {"Co 3d": 83, "O 2p": 11, "Sr 4d": 5, "the rest": 1}}, "structure": {"cell": {"a": 5.641, "b": 12.405, "c": 5.635}, "sites": [["Sr", "4i", 0, 0.3553, 0], ["Sr", "4j", 0, 0.142, 0.5], ["Co", "2a", 0, 0, 0], ["Sb", "2c", 0.5, 0, 0.5], ["O", "4i", 0, 0.1568, 0], ["O", "4j", 0, 0.3383, 0.5], ["O", "8o", 0.2547, 0, 0.2549]], "relaxed_in": "r²SCAN+U (U = 2.3 eV on Co)", "starting_structure": "a calculated one, made by putting other elements into a structure from the Materials Project or the Crystallography Open Database and relaxing it with the learned potential PET-OMat"}, "ground_state": {"method": "r²SCAN+U", "program": "our DFT code", "energy_above_hull_meV_per_atom": 0, "magnetic_order": "antiferromagnetic", "kind_of_order_is_decided_in_this_method": false}, "notes_on_the_results": {"notes": ["The remaining notes are on the crystal's structure and ground state.", "The electrons with a U may settle in several states, and this is the lowest that a search found in this cell."]}, "run_times": {"this_property": ["Our DFT code, r²SCAN+U single point with density of states, 2 runs (28 atoms, 4×4×4 k-mesh, 576-point k-mesh for the density of states, spin-polarised): 85 s to 1.7 min each on 16 vCPUs (AMD EPYC).", "Of these, the runs added for the analysis of the shells (methods run: r²SCAN+U) used 27 vCPU-minutes.", "Of these, the runs added for the analysis of the band edges (methods run: r²SCAN+U) used 23 vCPU-minutes.", "A calculation may also rest on runs that weren't added for it."]}}